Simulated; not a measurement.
{"series": "GaN with n Sc on cation sites, in a cell of 48 formula units, as a film at +1% strain", "what_changes": "the number n", "about": "These values are gathered from the members' own records, and the series may have further members that aren't given here. A pair of members is compared in the methods that have both. The methods disagree on it if two put it in opposite orders, each by more than any stated margin, and it's otherwise too close to tell if one is within that margin. Signs are counted likewise. A percentage is null where the mean size is within the margin. Agreement between methods doesn't show that they're right.", "quantities": [{"quantity": "the wurtzite phase's gap, in eV", "methods_and_checks": ["DFT, from structures that the learned potential PET-MAD proposed. Each semilocal functional has its own relaxations, and any other method is a single point on those of r²SCAN+rVV10. A film is a bulk cell, strained from its own composition's stress-free wurtzite phase. The gap counts a defect's level. The nearest checks against measurements follow. The HSE06 gap, against AlScN, AlBN, AlYN and ZnMgO films: 12% off on 13 values (mark 10%); the changes are 39% off; 7 of 8 go the right way. This missed our marks."], "members": [{"member": "n = 0 (Ga48N48)", "r²SCAN+rVV10": 2.26, "r²SCAN": 2.26, "PBEsol": 1.79, "LDA": 2.04, "HSE06": 3.15, "G₀W₀@r²SCAN": 3.46}, {"member": "n = 4 (Ga44Sc4N48)", "r²SCAN+rVV10": 2.41, "r²SCAN": 2.41, "PBEsol": 1.96, "LDA": 2.19, "HSE06": 3.28}, {"member": "n = 8 (Ga40Sc8N48)", "r²SCAN+rVV10": 2.56, "r²SCAN": 2.56, "PBEsol": 2.11, "LDA": 2.34, "HSE06": 3.4}, {"member": "n = 12 (Ga36Sc12N48)", "r²SCAN+rVV10": 2.67, "r²SCAN": 2.68, "PBEsol": 2.23, "LDA": 2.44, "HSE06": 3.49}, {"member": "n = 16 (Ga32Sc16N48)", "r²SCAN+rVV10": 2.78, "r²SCAN": 2.79, "PBEsol": 2.34, "LDA": 2.54, "HSE06": 3.58}, {"member": "n = 20 (Ga28Sc20N48)", "r²SCAN+rVV10": 2.86, "r²SCAN": 2.88, "PBEsol": 2.43, "LDA": 2.6, "HSE06": 3.65}, {"member": "n = 24 (Ga24Sc24N48)", "r²SCAN+rVV10": 2.89, "r²SCAN": 2.94, "PBEsol": 2.45, "LDA": 2.51, "HSE06": 3.66}], "agreement": {"margin": 0.03, "all methods": {"on_each_member's_sign": {"agree": 7, "disagree": 0}, "on_each_pair's_order": {"agree": 19, "disagree": 1, "too_close_to_tell": 1}}, "r²SCAN against r²SCAN+rVV10": {"on_each_member's_sign": {"agree": 7, "disagree": 0}, "on_each_pair's_order": {"agree": 20, "disagree": 0, "too_close_to_tell": 1}, "mean_difference": 0.0129, "mean_absolute_difference_as_percent_of_the_mean_size": 0.5, "mean_absolute_difference_in_changes_between_members_as_percent_of_their_mean_size": 6.6}, "PBEsol against r²SCAN+rVV10": {"on_each_member's_sign": {"agree": 7, "disagree": 0}, "on_each_pair's_order": {"agree": 20, "disagree": 0, "too_close_to_tell": 1}, "mean_difference": -0.446, "mean_absolute_difference_as_percent_of_the_mean_size": 16.9, "mean_absolute_difference_in_changes_between_members_as_percent_of_their_mean_size": 5.0}, "LDA against r²SCAN+rVV10": {"on_each_member's_sign": {"agree": 7, "disagree": 0}, "on_each_pair's_order": {"agree": 19, "disagree": 0, "too_close_to_tell": 2}, "mean_difference": -0.253, "mean_absolute_difference_as_percent_of_the_mean_size": 9.6, "mean_absolute_difference_in_changes_between_members_as_percent_of_their_mean_size": 19.3}, "HSE06 against r²SCAN+rVV10": {"on_each_member's_sign": {"agree": 7, "disagree": 0}, "on_each_pair's_order": {"agree": 20, "disagree": 0, "too_close_to_tell": 1}, "mean_difference": 0.826, "mean_absolute_difference_as_percent_of_the_mean_size": 31.4, "mean_absolute_difference_in_changes_between_members_as_percent_of_their_mean_size": 18.6}}}, {"quantity": "the barrier to uniform reversal by the layered hexagonal structure, in meV per formula unit", "methods_and_checks": ["DFT, from structures that the learned potential PET-MAD proposed. Each semilocal functional has its own relaxations, and any other method is a single point on those of r²SCAN+rVV10. A film is a bulk cell, strained from its own composition's stress-free wurtzite phase. A barrier is its top over the starting state, so it leaves out the larger climb from any lower structure on the way. Barriers have no measured values. The nearest checks against measurements follow, for r²SCAN+rVV10. The steepest slope of a uniform reversal's energy against its polarisation, in stress-free cells, against alloy films' coercive fields: 4.0 times as large on 9 values (mark 50%). This missed our marks. In clamped AlScN it's 6 times. Films switch by nuclei and moving walls. That slope's relative changes, against those of coercive fields: the changes are 39% off; 12 of 14 go the right way. This met our marks."], "members": [{"member": "n = 0 (Ga48N48)", "r²SCAN+rVV10": 534.7, "r²SCAN": 530.5, "PBEsol": 509.9, "LDA": 534.3, "HSE06": 536.4, "RPA@r²SCAN": 544.1}, {"member": "n = 4 (Ga44Sc4N48)", "r²SCAN+rVV10": 462.5, "r²SCAN": 460.5, "PBEsol": 438.9, "LDA": 458.6, "HSE06": 466.8}, {"member": "n = 8 (Ga40Sc8N48)", "r²SCAN+rVV10": 395.4, "r²SCAN": 396.3, "PBEsol": 373.2, "LDA": 388.1, "HSE06": 402.9}, {"member": "n = 12 (Ga36Sc12N48)", "r²SCAN+rVV10": 331.1, "r²SCAN": 334.9, "PBEsol": 310.4, "LDA": 320.5, "HSE06": 340.4}, {"member": "n = 16 (Ga32Sc16N48)", "r²SCAN+rVV10": 265.6, "r²SCAN": 272.5, "PBEsol": 247.2, "LDA": 252.3, "HSE06": 276.2}, {"member": "n = 20 (Ga28Sc20N48)", "r²SCAN+rVV10": 203.7, "r²SCAN": 213.7, "PBEsol": 187.4, "LDA": 186.8, "HSE06": 214.9}, {"member": "n = 24 (Ga24Sc24N48)", "r²SCAN+rVV10": 127.1, "r²SCAN": 142.0, "PBEsol": 113.1, "LDA": 102.5, "HSE06": 136.4}], "agreement": {"margin": 2.0, "all methods": {"on_each_member's_sign": {"agree": 7, "disagree": 0}, "on_each_pair's_order": {"agree": 21, "disagree": 0}}, "r²SCAN against r²SCAN+rVV10": {"on_each_member's_sign": {"agree": 7, "disagree": 0}, "on_each_pair's_order": {"agree": 21, "disagree": 0}, "mean_difference": 4.33, "mean_absolute_difference_as_percent_of_the_mean_size": 1.8, "mean_absolute_difference_in_changes_between_members_as_percent_of_their_mean_size": 4.7}, "PBEsol against r²SCAN+rVV10": {"on_each_member's_sign": {"agree": 7, "disagree": 0}, "on_each_pair's_order": {"agree": 21, "disagree": 0}, "mean_difference": -20.0, "mean_absolute_difference_as_percent_of_the_mean_size": 6.0, "mean_absolute_difference_in_changes_between_members_as_percent_of_their_mean_size": 2.7}, "LDA against r²SCAN+rVV10": {"on_each_member's_sign": {"agree": 7, "disagree": 0}, "on_each_pair's_order": {"agree": 21, "disagree": 0}, "mean_difference": -11.0, "mean_absolute_difference_as_percent_of_the_mean_size": 3.3, "mean_absolute_difference_in_changes_between_members_as_percent_of_their_mean_size": 5.6}, "HSE06 against r²SCAN+rVV10": {"on_each_member's_sign": {"agree": 7, "disagree": 0}, "on_each_pair's_order": {"agree": 21, "disagree": 0}, "mean_difference": 7.7, "mean_absolute_difference_as_percent_of_the_mean_size": 2.3, "mean_absolute_difference_in_changes_between_members_as_percent_of_their_mean_size": 2.3}}}, {"quantity": "the barrier on the lowest free path found, in meV per formula unit", "methods_and_checks": ["DFT, from structures that the learned potential PET-MAD proposed. Each semilocal functional has its own relaxations, and any other method is a single point on those of r²SCAN+rVV10. A film is a bulk cell, strained from its own composition's stress-free wurtzite phase. A barrier is its top over the starting state, so it leaves out the larger climb from any lower structure on the way. On a free path the rows of atoms needn't reverse in step, so its barrier depends on the cell's size. The main method is r²SCAN+rVV10. The other methods have only the saddle that is highest in the main one. Barriers have no measured values. The nearest checks against measurements follow, for r²SCAN+rVV10. The steepest slope of a uniform reversal's energy against its polarisation, in stress-free cells, against alloy films' coercive fields: 4.0 times as large on 9 values (mark 50%). This missed our marks. In clamped AlScN it's 6 times. Films switch by nuclei and moving walls. That slope's relative changes, against those of coercive fields: the changes are 39% off; 12 of 14 go the right way. This met our marks."], "members": [{"member": "n = 0 (Ga48N48)", "r²SCAN+rVV10": 121.4, "r²SCAN": 115.4, "PBEsol": 113.9, "LDA": 121.6, "HSE06": 113.6}, {"member": "n = 4 (Ga44Sc4N48)", "r²SCAN+rVV10": 107.4, "r²SCAN": 101.7, "PBEsol": 100.6, "LDA": 107.4, "HSE06": 99.7}, {"member": "n = 8 (Ga40Sc8N48)", "r²SCAN+rVV10": 99.1, "r²SCAN": 94.0, "PBEsol": 92.4, "LDA": 98.4, "HSE06": 92.2}, {"member": "n = 12 (Ga36Sc12N48)", "r²SCAN+rVV10": 91.2, "r²SCAN": 86.8, "PBEsol": 84.7, "LDA": 90.1, "HSE06": 85.5}, {"member": "n = 16 (Ga32Sc16N48)", "r²SCAN+rVV10": 79.9, "r²SCAN": 76.2, "PBEsol": 74.2, "LDA": 78.7, "HSE06": 74.9}, {"member": "n = 20 (Ga28Sc20N48)", "r²SCAN+rVV10": 69.8, "r²SCAN": 67.1, "PBEsol": 65.3, "LDA": 68.1, "HSE06": 65.8}, {"member": "n = 24 (Ga24Sc24N48)", "r²SCAN+rVV10": 53.2, "r²SCAN": 55.0, "PBEsol": 49.4, "LDA": 46.6, "HSE06": 53.6}], "agreement": {"margin": 2.0, "all methods": {"on_each_member's_sign": {"agree": 7, "disagree": 0}, "on_each_pair's_order": {"agree": 21, "disagree": 0}}, "r²SCAN against r²SCAN+rVV10": {"on_each_member's_sign": {"agree": 7, "disagree": 0}, "on_each_pair's_order": {"agree": 21, "disagree": 0}, "mean_difference": -3.69, "mean_absolute_difference_as_percent_of_the_mean_size": 4.7, "mean_absolute_difference_in_changes_between_members_as_percent_of_their_mean_size": 10.3}, "PBEsol against r²SCAN+rVV10": {"on_each_member's_sign": {"agree": 7, "disagree": 0}, "on_each_pair's_order": {"agree": 21, "disagree": 0}, "mean_difference": -5.93, "mean_absolute_difference_as_percent_of_the_mean_size": 6.7, "mean_absolute_difference_in_changes_between_members_as_percent_of_their_mean_size": 5.6}, "LDA against r²SCAN+rVV10": {"on_each_member's_sign": {"agree": 7, "disagree": 0}, "on_each_pair's_order": {"agree": 21, "disagree": 0}, "mean_difference": -1.59, "mean_absolute_difference_as_percent_of_the_mean_size": 1.8, "mean_absolute_difference_in_changes_between_members_as_percent_of_their_mean_size": 8.1}, "HSE06 against r²SCAN+rVV10": {"on_each_member's_sign": {"agree": 7, "disagree": 0}, "on_each_pair's_order": {"agree": 21, "disagree": 0}, "mean_difference": -5.24, "mean_absolute_difference_as_percent_of_the_mean_size": 6.0, "mean_absolute_difference_in_changes_between_members_as_percent_of_their_mean_size": 11.3}}}, {"quantity": "the polarisation that reverses by the layered hexagonal structure, in μC/cm²", "methods_and_checks": ["DFT, from structures that the learned potential PET-MAD proposed. Each semilocal functional has its own relaxations, and any other method is a single point on those of r²SCAN+rVV10. A film is a bulk cell, strained from its own composition's stress-free wurtzite phase. The nearest checks against measurements follow, for r²SCAN+rVV10. The polarisation, against the remanent one of AlScN, AlBN, AlYN, AlGdN, GaScN and ZnMgO films: 7% off on 15 values (mark 10%); the changes are 37% off; 6 of 6 go the right way. This met our marks."], "members": [{"member": "n = 0 (Ga48N48)", "r²SCAN+rVV10": 130.3, "r²SCAN": 129.8, "PBEsol": 129.9, "LDA": 132.6}, {"member": "n = 4 (Ga44Sc4N48)", "r²SCAN+rVV10": 126.3, "r²SCAN": 125.8, "PBEsol": 126.1, "LDA": 128.6}, {"member": "n = 8 (Ga40Sc8N48)", "r²SCAN+rVV10": 121.8, "r²SCAN": 121.5, "PBEsol": 121.8, "LDA": 124.0}, {"member": "n = 12 (Ga36Sc12N48)", "r²SCAN+rVV10": 116.5, "r²SCAN": 116.5, "PBEsol": 116.6, "LDA": 118.5}, {"member": "n = 16 (Ga32Sc16N48)", "r²SCAN+rVV10": 111.1, "r²SCAN": 111.5, "PBEsol": 111.4, "LDA": 112.9}, {"member": "n = 20 (Ga28Sc20N48)", "r²SCAN+rVV10": 105.1, "r²SCAN": 106.0, "PBEsol": 105.4, "LDA": 106.1}, {"member": "n = 24 (Ga24Sc24N48)", "r²SCAN+rVV10": 91.9, "r²SCAN": 94.9, "PBEsol": 92.1, "LDA": 89.1}], "agreement": {"margin": 0.3, "all methods": {"on_each_member's_sign": {"agree": 7, "disagree": 0}, "on_each_pair's_order": {"agree": 21, "disagree": 0}}, "r²SCAN against r²SCAN+rVV10": {"on_each_member's_sign": {"agree": 7, "disagree": 0}, "on_each_pair's_order": {"agree": 21, "disagree": 0}, "mean_difference": 0.429, "mean_absolute_difference_as_percent_of_the_mean_size": 0.7, "mean_absolute_difference_in_changes_between_members_as_percent_of_their_mean_size": 8.3}, "PBEsol against r²SCAN+rVV10": {"on_each_member's_sign": {"agree": 7, "disagree": 0}, "on_each_pair's_order": {"agree": 21, "disagree": 0}, "mean_difference": 0.0429, "mean_absolute_difference_as_percent_of_the_mean_size": 0.2, "mean_absolute_difference_in_changes_between_members_as_percent_of_their_mean_size": 2.0}, "LDA against r²SCAN+rVV10": {"on_each_member's_sign": {"agree": 7, "disagree": 0}, "on_each_pair's_order": {"agree": 21, "disagree": 0}, "mean_difference": 1.26, "mean_absolute_difference_as_percent_of_the_mean_size": 1.8, "mean_absolute_difference_in_changes_between_members_as_percent_of_their_mean_size": 10.9}}}]}